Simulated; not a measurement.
{"formula": "Y5HfAs6", "space_group": "C2/m", "property": "optical response and colour of a metal", "method": {"name": "r²SCAN", "program": "dft", "known_error": "In our tests on 21 metals, its reflectance near 633 nm missed the measured one by 4 percentage points in the median, but by 19 to 28 in copper, TiN and AuAl₂, and in an earlier test by 38 in VN."}, "notes": ["The spectrum is that of independent particles, without local fields or spin–orbit coupling. The free electrons' damping isn't calculated, but taken as 0.1 eV. The transitions between bands are smeared by 0.1 eV, and their lifetimes, which would smooth peaks and dips, are left out.", "A reflectance is a flat surface's at normal incidence, and the colour is that of its mirror reflection in daylight. They and ε are means over polarisations. The film is free-standing and has that mean ε, and the sunlight is AM1.5G. The sphere is far smaller than the wavelength, and a value for a range is a mean over photon energy.", "The lowest plasmon is taken as the first energy at which ε₁ rises through zero with an ε₂ under 2, or under 5 if that zero is sharp. The strongest peak of energy loss can lie far higher."], "values": {"unscreened_plasma_energy_of_free_electrons_eV": 3.31, "least_unscreened_plasma_energy_over_polarisations_eV": 3.2, "polarisation_of_plasmon_and_onset": "none, as they are those of the mean ε", "lowest_plasmon_eV": 0.89, "interband_onset_eV": null, "width_of_clear_window_above_plasmon_eV": 0.07, "reflectance_percent": {"450 nm": 38, "550 nm": 38, "633 nm": 37, "650 nm": 37}, "permittivity_at_633_nm": {"ε1": 11, "ε2": 9.7}, "interband_ε2": {"0.5 eV": 2.7, "0.75 eV": 0.8, "1 eV": 1.3, "1.25 eV": 4.8, "1.5 eV": 6.9, "2 eV": 9.9, "3 eV": 11, "5 eV": 9.2}, "colour_CIELAB": {"L*": 68, "a*": -1, "b*": 0, "C*": 1}, "sunlight_absorbed_by_an_opaque_piece_percent": 62, "daylight_through_a_10_nm_film_percent": 36, "width_of_hyperbolic_range_eV": 0.0, "absorption_of_a_small_sphere_in_water_um2_per_um3": {"400 to 700 nm": 11, "700 to 1350 nm": 4.4}, "mean_interband_ε2_from_800_to_2500_nm": 3.1}, "structure": {"cell": {"a": 7.034, "b": 12.172, "c": 7.03, "beta": 109.55}, "sites": [["Y", "2a", 0, 0, 0], ["Y", "4g", 0, 0.3305, 0], ["Y", "4h", 0, 0.1658, 0.5], ["Hf", "2d", 0, 0.5, 0.5], ["As", "4i", 0.26, 0, 0.7443], ["As", "8j", 0.2417, 0.3389, 0.7423]], "relaxed_in": "r²SCAN", "starting_structure": "a calculated one from the Alexandria database"}, "ground_state": {"method": "r²SCAN", "program": "dft", "energy_above_hull_meV_per_atom": 2, "magnetic_order": "none"}, "notes_on_the_results": {"notes": ["The free electrons' plasma energy is 3.31 eV (3.4 at 37° from a, 3.3 at 18° from c and 3.2 along b). With the transitions between bands, the lowest plasmon lies at 0.89 eV, where the mean ε₁ rises through zero and ε₂, with the free electrons' part, is 2.2. With such a loss a zero counts only if its width is under a fifth of its energy, and this one's width is 0.10 eV, which depends on the assumed damping.", "Up to 8 eV, the mean ε₂ of the transitions between bands has a local peak of 11 at 2.4 eV. It is already over 1 at 0.3 eV, the lowest energy that is looked at, so no onset is given. But it falls under 1 higher up. Counting only energies below 5 eV, it stays there longest from 0.70 eV, and that stretch ends at 0.97 eV. It stays under 1 from the plasmon up to 0.97 eV, which is a clear window of 0.07 eV, less than the transitions are smeared by.", "Between 0.5 and 5 eV, a small sphere of it in water absorbs with its most prominent peak at 0.82 eV, where its cross-section for each volume is 33 μm² per μm³ and ε is −3.6 + 2.5i for the polarisation that absorbs most. By 5 eV that cross-section has risen further, to 44. The sphere's plasmon needs ε₁ near −3.5 and a small ε₂.", "From 5.77 eV to 5.99 eV, ε₁ is negative for one polarisation and positive for another. But to count as hyperbolic it has to be larger in size than ε₂ in both, and no such range is 0.05 eV wide. Within that stretch it comes nearest at 5.89 eV, where ε is −0.38 + 8.8i at 5° from c and 0.36 + 8.9i nearly perpendicular to the bc plane."]}, "run_times": {"this_property": ["r²SCAN single point with independent-particle optics (12 atoms, 6×6×6 k-mesh, 198 bands, k·p interpolation between the k-points): 74 s on 16 vCPUs (AMD EPYC)."]}}